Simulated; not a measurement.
{"formula": "GdZnSn2", "space_group": "P4/nmm", "property": "Bader charges", "method": {"name": "r²SCAN, with Bader's analysis of the density", "program": "our DFT code", "known_error": "In our tests on over 100 crystals, our DFT code's and VASP's mean charges of an element differed by 0.01 e in the median, and by about 0.3 e at most, in perchlorates, where our DFT code's match a calculation with all the electrons."}, "notes": ["Sites are numbered by element in the order of the structure's list, and are given only where an element's atoms differ by 0.05 e or more.", "A Bader charge is not an oxidation state: in a salt it's usually smaller, and in an alloy it also counts how the atoms share the space.", "Our own script averages the atoms' charges, and gives any maximum of the density on a bond between two like atoms of a non-metal or metalloid to those atoms.", "Electrons between the atoms, as in an electride, count as an atom's unless the density has a maximum there.", "The values leave out spin–orbit coupling.", "The remaining notes are on the crystal's structure and ground state.", "r²SCAN puts grey tin, the reference for Sn, about 0.1 eV per atom too far below white tin, the metal (against the real difference in Mehl et al., arXiv:2010.07168). So a metal's formation energy can be about 0.1 eV too high for each Sn atom, as our fit to measured intermetallics also finds, with a wide scatter. That changes its energy above the hull only where elemental Sn is a competing phase.", "r²SCAN can choose the wrong magnetic order in a metal."], "values": {"mean_charges_e": {"Gd": 1.4, "Zn": -0.18, "Sn": -0.61}, "charges_of_unlike_sites_e": {"Sn1": -0.53, "Sn2": -0.7}, "mean_basin_volumes_Å3": {"Gd": 19.0, "Zn": 17.5, "Sn": 28.9}}, "structure": {"origin_choice": 2, "cell": {"a": 4.356, "c": 9.943}, "sites": [["Gd", "2c", 0.25, 0.25, 0.2481], ["Zn", "2a", 0.75, 0.25, 0], ["Sn", "2b", 0.75, 0.25, 0.5], ["Sn", "2c", 0.25, 0.25, 0.825]], "relaxed_in": "r²SCAN", "starting_structure": "a calculated one from the Open Quantum Materials Database"}, "ground_state": {"method": "r²SCAN", "program": "our DFT code", "energy_above_hull_meV_per_atom": 23, "magnetic_order": "antiferromagnetic"}, "run_times": {"this_property": ["Our DFT code, r²SCAN single point with Bader charges (16 atoms, 256 k-points, spin-polarised): 95 s on 16 vCPUs (AMD EPYC)."]}}